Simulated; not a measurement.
{"formula": "Sc3Pd", "space_group": "Immm", "property": "relaxed structure and formation energy", "method": {"name": "r²SCAN", "program": "dft", "known_error": "On alloys and other crystals with few anions or none in our tests, it missed measured formation enthalpies by 0.05 eV per atom and volumes by 1.5% on average. Its competing phases and elements may have used any of our builds. Put on one zero, their energies agreed within 0.13 meV per atom in nine of ten, but about one magnetic run in fifty ended in another state."}, "notes": ["A learned potential took the relaxation's first steps, and DFT finished it. No distortion of lower symmetry was looked for, except any that an order of spins or orbitals brings, so the crystal may be unstable against one.", "The hull is built from a list of measured and predicted phases of these elements, in the same method. Most of those were relaxed by a learned potential and then loosely by DFT, which in a few left the potential's cell as it was.", "In our tests the cohesive energies of 22 transition metals missed by 0.4 eV per atom on average, and a compound carries its elements' errors in proportion.", "The states at the Fermi level are averaged over about 0.1 eV.", "A label such as Sc1 counts that element's sites, in the structure's order.", "The formation energy is relative to hcp Sc (ferromagnetic in r²SCAN, unlike the real metal; the moments lower that metal by about 40 meV per Sc atom) and fcc Pd (ferromagnetic in r²SCAN, unlike the real metal; the moments lower that metal by about 10 meV per Pd atom)."], "values": {"formation_energy_eV_per_atom": -0.44, "energy_above_hull_meV_per_atom": 57, "cohesive_energy_eV_per_atom": 4.49, "band_gap_eV": 0.0, "states_at_fermi_level_per_eV_per_atom": 1.09, "unenhanced_sommerfeld_coefficient_mJ_per_K2_per_mol_of_atoms": 2.57, "density_g_per_cm3": 4.75, "volume_Å3_per_atom": 21.1, "magnetic_order": "none", "dimensions_of_bonding": 3, "is_polar": false, "nearest_neighbours_Å": {"Sc–Pd": 2.72}, "neighbours": {"Sc1": "4 Pd at 2.99 Å and 10 Sc (4 at 3.23, 4 at 3.38 and 2 at 3.44 Å)", "Sc2": "2 Pd at 2.72 Å (78° apart) and 10 Sc at 3.09 to 3.44 Å", "Pd": "8 Sc (4 at 2.72 and 4 at 2.99 Å) [cube]"}, "shortest_distances_of_other_pairs_Å": {"Pd–Pd": 3.44}, "lowest_mixture_of_other_formulas": [{"formula": "Sc2Pd", "space_group": "Fd-3m", "share_of_atoms": 0.75, "formation_energy_eV_per_atom": -0.662, "structure_is_from": "the Materials Project"}, {"formula": "Sc", "share_of_atoms": 0.25}], "energy_above_that_mixture_meV_per_atom": 57}, "structure": {"cell": {"a": 3.44, "b": 4.887, "c": 10.04}, "sites": [["Sc", "2a", 0, 0, 0], ["Sc", "4j", 0.5, 0, 0.2899], ["Pd", "2c", 0.5, 0.5, 0]], "relaxed_in": "r²SCAN", "before_relaxation": {"source": "a calculated one from the Alexandria database", "space_group": "Immm", "cell": {"a": 3.445, "b": 4.879, "c": 10.033}, "sites": [["Sc", "2a", 0, 0, 0], ["Sc", "4j", 0.5, 0, 0.2871], ["Pd", "2c", 0.5, 0.5, 0]]}}, "notes_on_the_results": {"notes": ["Another structure of this formula, one built by analogy with a form of Y₃Pd, in space group Pnma, lies 21 meV per atom below the crystal. That structure has a formation energy of −0.461 eV per atom and 21.8 Å³ per atom, and is listed with 16 atoms in its primitive cell. On its own mesh of k-points, that structure's gap is zero in r²SCAN.", "No lower state came from starting with parallel or opposed spins."]}, "run_times": {"relaxation_and_ground_state": ["The learned potential PET-MAD, first guess at the structure, which DFT may not use (4 atoms): 9 s on 4 vCPUs (AMD EPYC).", "r²SCAN single point, 16 runs: from 9 s (4 atoms, 432 k-points, light settings) to 31 s (8 atoms, 216 k-points, spin-polarised, light settings) on 4 vCPUs (Intel Xeon), summing to 4.9 min.", "r²SCAN single point (8 atoms, 240 k-points, spin-polarised, light settings): 16 s on 16 vCPUs (Intel Xeon).", "r²SCAN relaxation (4 atoms, 480 k-points, 5 steps): 24 s on 4 vCPUs (Intel Xeon).", "r²SCAN relaxation (4 atoms, 2,560 k-points, 5 steps): 14 s on 16 vCPUs (Intel Xeon).", "r²SCAN single point with band energies (4 atoms, 540 k-points, bands at 408 k-points): 21 s on 4 vCPUs (Intel Xeon).", "Together these used 31 vCPU-minutes."]}}